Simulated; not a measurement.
{"formula": "CaLa4Bi5", "space_group": "Immm", "property": "relaxed structure and formation energy", "method": {"name": "r²SCAN+rVV10", "program": "our DFT code"}, "notes": ["A learned potential took the relaxation's first steps, and DFT finished it. No distortion of lower symmetry was looked for, except any that an order of spins or orbitals brings, so the crystal may be unstable against one.", "The hull is built from a list of measured and predicted phases of these elements, in the same method. Most of those were relaxed by a learned potential and then loosely by DFT, which in a few left the potential's cell as it was.", "Without spin–orbit coupling, which lowers free atoms of Tl, Pb, Bi and Po, the cohesive energy is too high.", "The states at the Fermi level are averaged over about 0.1 eV.", "A label such as La1 counts that element's sites, in the structure's order.", "The formation energy is relative to fcc Ca, double hcp La and rhombohedral Bi.", "Our list of phases has no other structure of this formula, so none was compared."], "values": {"formation_energy_eV_per_atom": -1.185, "energy_above_hull_meV_per_atom": 47, "cohesive_energy_eV_per_atom": 4.37, "band_gap_eV": 0.0, "states_at_fermi_level_per_eV_per_atom": 0.45, "unenhanced_sommerfeld_coefficient_mJ_per_K2_per_mol_of_atoms": 1.05, "density_g_per_cm3": 7.57, "volume_Å3_per_atom": 36.0, "magnetic_order": "none", "formation_energy_with_spin_orbit_eV_per_atom": -1.201, "band_gap_with_spin_orbit_eV": 0.0, "states_at_fermi_level_with_spin_orbit_per_eV_per_atom": 0.34, "dimensions_of_bonding": 3, "is_polar": false, "nearest_neighbours_Å": {"La–Bi": 3.27, "Ca–Bi": 3.3}, "neighbours": {"Ca": "6 Bi at 3.30 Å [octahedron]", "La1": "6 Bi (2 at 3.27, 2 at 3.30 and 2 at 3.33 Å) [octahedron]", "La2": "6 Bi (2 at 3.28, 2 at 3.30 and 2 at 3.32 Å) [octahedron]", "Bi1": "4 La at 3.28 Å and 2 Ca at 3.30 Å", "Bi2": "4 La (2 at 3.27 and 2 at 3.30 Å) and 2 Ca at 3.30 Å", "Bi3": "6 La (2 at 3.30, 2 at 3.32 and 2 at 3.33 Å) [octahedron]"}, "lowest_mixture_of_other_formulas": [{"formula": "LaBi", "space_group": "Fm-3m", "share_of_atoms": 0.782, "formation_energy_eV_per_atom": -1.305, "structure_is_from": "the Materials Project"}, {"formula": "Ca11Bi10", "space_group": "I4/mmm", "share_of_atoms": 0.191, "formation_energy_eV_per_atom": -0.98, "structure_is_from": "the Materials Project"}, {"formula": "LaBi2", "space_group": "C2/m", "share_of_atoms": 0.027, "formation_energy_eV_per_atom": -0.887, "structure_is_from": "our own calculations"}], "energy_above_that_mixture_meV_per_atom": 47}, "structure": {"cell": {"a": 4.68, "b": 6.607, "c": 23.288}, "sites": [["Ca", "2a", 0, 0, 0], ["La", "4i", 0, 0, 0.1983], ["La", "4i", 0, 0, 0.4015], ["Bi", "2d", 0.5, 0, 0.5], ["Bi", "4j", 0.5, 0, 0.0999], ["Bi", "4j", 0.5, 0, 0.3001]], "relaxed_in": "r²SCAN+rVV10", "before_relaxation": {"source": "a calculated one from the Alexandria database", "space_group": "Immm", "cell": {"a": 4.703, "b": 6.641, "c": 23.476}, "sites": [["Ca", "2a", 0, 0, 0], ["La", "4i", 0, 0, 0.1988], ["La", "4i", 0, 0, 0.4016], ["Bi", "2d", 0.5, 0, 0.5], ["Bi", "4j", 0.5, 0, 0.1007], ["Bi", "4j", 0.5, 0, 0.3005]]}}, "notes_on_the_results": {"notes": ["The values with spin–orbit coupling rest on a further run, with no atom moved. All the others leave it out. In our tests on six compounds, our DFT code and VASP differed by 0.01 eV per atom on average in the coupling's effect on the formation energy. The coupling's change in the states at the Fermi level is only rough, above all near a band's edge, since its tetrahedra aren't corrected for the bands' curvature.", "No lower state came from starting with parallel spins."], "on_the_method": {"known_error": "On compounds with a large volume per atom in our tests, it missed measured formation enthalpies by 0.06 eV per atom and volumes by 1.7% on average. Its competing phases and elements may have used any of our builds. Put on one zero, their energies agreed within 0.13 meV per atom in nine of ten, but about one magnetic run in fifty ended in another state."}}, "run_times": {"relaxation_and_ground_state": ["The learned potential PET-MAD, first guess at the structure, which DFT may not use (10 atoms): 11 s on 4 vCPUs (AMD EPYC).", "Our DFT code, r²SCAN+rVV10 single point, 2 runs (10 atoms): 13 s (96 k-points, light settings) and 15 s (25 k-points, spin-polarised) on 4 vCPUs (AMD EPYC).", "Our DFT code, r²SCAN+rVV10 single point, 2 runs (10 atoms, 96 k-points, spin-polarised, light settings): 8 to 9 s each on 16 vCPUs (AMD EPYC).", "Our DFT code, r²SCAN+rVV10 relaxation, 2 runs (10 atoms): 16 s (288 k-points, 3 steps) and 17 s (120 k-points, 5 steps) on 16 vCPUs (AMD EPYC).", "Our DFT code, r²SCAN+rVV10 single point with band energies (10 atoms, 120 k-points, bands at 117 k-points): 15 s on 16 vCPUs (AMD EPYC).", "Our DFT code, r²SCAN+rVV10 single point with density of states (10 atoms, 64 k-points, 512-point k-mesh for the density of states): 12 s on 16 vCPUs (AMD EPYC).", "Our DFT code, r²SCAN+rVV10+SOC single point with density of states (10 atoms, 64 k-points, 512-point k-mesh for the density of states): 28 s on 16 vCPUs (AMD EPYC).", "Together these used 31 vCPU-minutes."]}}